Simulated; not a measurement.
{"formula": "PrNiZn", "space_group": "P-62m", "property": "electric field gradients and quadrupole couplings", "method": {"name": "r²SCAN", "program": "our DFT code", "known_error": "In our tests on 74 crystals, 83 quadrupole couplings of various elements lay typically 10% from the measured ones, and within 25% four times in five, though small ones can be far off."}, "notes": ["The gradients are for atoms at rest. Vzz is the tensor's principal value of largest size. A coupling is the size of eQVzz/h, for the isotope's tabulated quadrupole moment Q (Stone, IAEA, INDC(NDS)-0833, 2021). A site's number counts its element's sites in the structure's order.", "In our tests on five metals of lanthanides with 4f in the core, each relaxed in both codes, our DFT code's and VASP's gradients at atoms other than the lanthanide and Pt differed by up to a quarter, and small ones and their asymmetries by more.", "Any hyperfine field from the 4f moments of Pr is left out.", "The remaining notes are on the crystal's structure and ground state.", "Pr is calculated as trivalent, with its 4f electrons held in the core, so their moment and levels are left out. Its PAW file is pslibrary's, regenerated with an added f projector that was set by agreement with VASP."], "caution": "Some of these results are doubtful; see the notes after them.", "structure": {"cell": {"a": 7.193, "c": 3.866}, "sites": [["Pr", "3f", 0.416, 0, 0], ["Ni", "1a", 0, 0, 0], ["Ni", "2d", "1/3", "2/3", 0.5], ["Zn", "3g", 0.7724, 0, 0.5]], "relaxed_in": "r²SCAN", "starting_structure": "a calculated one from the Materials Project"}, "values": {"sites": {"Pr": {"Vzz_1e21_V_per_m2": null}, "Ni1": {"Vzz_1e21_V_per_m2": 0.31, "asymmetry": 0.0, "isotope": "61Ni", "quadrupole_coupling_size_MHz": 1.2, "highest_NQR_line_MHz": 0.602}, "Ni2": {"Vzz_1e21_V_per_m2": 5.85, "asymmetry": 0.0, "isotope": "61Ni", "quadrupole_coupling_size_MHz": 22.9, "highest_NQR_line_MHz": 11.5}, "Zn": {"Vzz_1e21_V_per_m2": 2.09, "asymmetry": 0.58, "Vzz_axis": "at right angles to c", "isotope": "67Zn", "quadrupole_coupling_size_MHz": 6.16, "highest_NQR_line_MHz": 1.75}}}, "ground_state": {"method": "r²SCAN", "program": "our DFT code", "energy_above_hull_meV_per_atom": 10, "magnetic_order_without_4f_moments": "none"}, "notes_on_the_results": {"notes": ["In 10²¹ V/m², Vzz comes out as +6.0 (asymmetry 0.29) at Pr. That isn't given as a value, since the 4f electrons are frozen as a round shell, which leaves out their own gradient.", "The gradient at Ni1 and Ni2 is less sure than the known error says. In our repeats of gradients over 0.3 × 10²¹ V/m² that passed our other checks, our DFT code's and VASP's sizes differed by over a quarter at 17 of 48 sites of Ni and 12 of 44 of Ir, against 4% of all others.", "At Ni1 and Ni2, a coarser mesh of k-points may change the gradient by up to a quarter, or by 0.04 × 10²¹ V/m² where it is small."]}, "run_times": {"this_property": ["Our DFT code, r²SCAN single point with electric field gradients (9 atoms, 3,024 k-points): 34 s on 16 vCPUs (AMD EPYC).", "Our DFT code, r²SCAN single point with electric field gradients (9 atoms, 1,377 k-points): 51 s on 4 vCPUs (AMD EPYC).", "Together these used 12 vCPU-minutes."]}}